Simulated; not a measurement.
{"formula": "MoFe2", "space_group": "Fd-3m", "property": "orbital make-up of the electronic states", "method": {"name": "r²SCAN, with Löwdin's projections of the states", "program": "our DFT code", "known_error": "In our tests on 61 crystals, our DFT code and VASP agreed within 0.05 eV on a centre and 1 point on a share nine times in ten, but another choice of orbitals often changes a share by 10 to 60% of itself, and typically moves a centre by 0.1 eV, or by 0.3 for an early metal's d and 0.7 for a metal's p."}, "notes": ["Our DFT code projects the states on free atoms' orbitals, made orthogonal by Löwdin's method, and our own script averages over energy, so counts and shares are approximate.", "A shell's centre is the mean energy of the middle 80% of its filled states, over all its element's atoms, and its marks are the means around their 10% and 90% points. Its count includes its share of the bonds, so a formally empty shell has one too.", "Energies are from the Fermi level, and states are counted down to −12 eV, or −17 for Mo 4d. A shell may have gaps between its marks, so its centre is a mean and needn't be a level. Weight in a distant band can pull a mark far out, and the centre too.", "Densities of states are of both spins, and are converged to about 5%, except beside narrow peaks and in dips. Those at the Fermi level are averaged over about 0.1 eV, so beside a steep edge they take in its tail.", "The rest of the states lies in shells that aren't named, such as most elements' outer s, or in no orbital, as between the atoms. Most metals' empty p shells aren't projected on, so their neighbours' counts and shares take in part of that weight.", "The remaining notes are on the crystal's structure and ground state.", "r²SCAN puts the magnetic metals Cr, Fe and Co too low in energy beside many of their compounds, so one that has been made can seem unstable, most of all where that element is among its competing phases.", "r²SCAN can give a metal moments that are too large, or that the real one lacks, and can choose the wrong order."], "caution": "The crystal's structure or ground state is in some doubt; see the notes after the results.", "values": {"filled_shells": {"Mo 4d": {"electrons_per_atom": 5.4, "centre_eV": -2.36, "lower_mark_eV": -4.7, "upper_mark_eV": -0.6}, "Fe 3d": {"electrons_per_atom": 6.7, "centre_eV": -2.77, "lower_mark_eV": -4.8, "upper_mark_eV": -0.9}}, "states_at_the_fermi_level_per_eV_per_atom": 1.0, "mean_states_per_eV_per_atom_in_ranges_from_the_fermi_level": {"−1.5 to 0 eV": 1.19, "−0.3 to 0 eV": 0.82, "0 to 0.3 eV": 0.95, "0 to 1.5 eV": 0.79}, "shares_at_the_fermi_level_percent": {"Fe 3d": 48, "Mo 4d": 44, "the rest": 8}, "states_at_the_fermi_level_per_eV_per_atom_of_its_element": {"Mo 4d": 1.33, "Fe 3d": 0.73}}, "structure": {"origin_choice": 2, "cell": {"a": 6.78}, "sites": [["Mo", "8a", 0.125, 0.125, 0.125], ["Fe", "16d", 0.5, 0.5, 0.5]], "relaxed_in": "r²SCAN", "starting_structure": "a calculated one from the Open Quantum Materials Database"}, "ground_state": {"method": "r²SCAN", "program": "our DFT code", "energy_above_hull_meV_per_atom": 149, "magnetic_order": "ferromagnetic"}, "notes_on_the_results": {"notes": ["Within 1.5 eV of the Fermi level the density of states, per eV and atom and averaged over about 0.1 eV, is highest (2.02) at −1.30 eV. It stays above half of that from −1.68 to −0.78 eV, which reaches beyond those 1.5 eV. Within 1.5 eV of the Fermi level it is lowest (0.44) at +1.10 eV.", "The remaining notes are on the crystal's structure and ground state.", "Another structure of this formula, one from the Materials Project in space group P6_3/mmc, lies 8 meV per atom below the crystal."]}, "run_times": {"this_property": ["Our DFT code, r²SCAN single point with density of states (6 atoms, 9×9×9 k-mesh, 17×17×17 k-mesh for the density of states, spin-polarised): 38 s on 4 vCPUs (Intel Xeon)."]}}